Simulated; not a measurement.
{"formula": "Y2RhSi2", "space_group": "P4/mbm", "property": "orbital make-up of the electronic states", "method": {"name": "r²SCAN, with Löwdin's projections of the states", "program": "our DFT code", "known_error": "In our tests on 61 crystals, our DFT code and VASP agreed within 0.05 eV on a centre and 1 point on a share nine times in ten, but another choice of orbitals often changes a share by 10 to 60% of itself, and typically moves a centre by 0.1 eV, or by 0.3 for an early metal's d and 0.7 for a metal's p."}, "notes": ["Our DFT code projects the states on free atoms' orbitals, made orthogonal by Löwdin's method, and our own script averages over energy, so counts and shares are approximate.", "A shell's centre is the mean energy of the middle 80% of its filled states, over all its element's atoms, and its marks are the means around their 10% and 90% points. Its count includes its share of the bonds, so a formally empty shell has one too.", "Energies are from the Fermi level, and states are counted down to −12 eV, or −17 for Y 4d and Si 3p. A shell may have gaps between its marks, so its centre is a mean and needn't be a level. Weight in a distant band can pull a mark far out, and the centre too.", "Densities of states are of both spins, and are converged to about 5%, except beside narrow peaks and in dips. Those at the Fermi level are averaged over about 0.1 eV, so beside a steep edge they take in its tail.", "The rest of the states lies in shells that aren't named, such as most elements' outer s, or in no orbital, as between the atoms. Most metals' empty p shells aren't projected on, so their neighbours' counts and shares take in part of that weight.", "The d shell of Y is wide enough to take in part of the neighbours' states, so its weight in the filled states and at the Fermi level can be too high."], "structure": {"cell": {"a": 6.562, "c": 4.441}, "sites": [["Y", "4g", 0.1749, 0.6749, 0], ["Rh", "2b", 0, 0, 0.5], ["Si", "4h", 0.3668, 0.8668, 0.5]], "relaxed_in": "r²SCAN", "starting_structure": "a calculated one from the Alexandria database"}, "values": {"filled_shells": {"Y 4d": {"electrons_per_atom": 2.2, "centre_eV": -2.29, "lower_mark_eV": -6.8, "upper_mark_eV": -0.3}, "Rh 4d": {"electrons_per_atom": 8.3, "centre_eV": -2.46, "lower_mark_eV": -4.0, "upper_mark_eV": -1.2}, "Si 3p": {"electrons_per_atom": 2.9, "centre_eV": -2.85, "lower_mark_eV": -5.5, "upper_mark_eV": -1.0}}, "states_at_the_fermi_level_per_eV_per_atom": 0.47, "mean_states_per_eV_per_atom_in_ranges_from_the_fermi_level": {"−1.5 to 0 eV": 0.59, "−0.3 to 0 eV": 0.49, "0 to 0.3 eV": 0.45, "0 to 1.5 eV": 0.39}, "shares_at_the_fermi_level_percent": {"Y 4d": 61, "Rh 4d": 14, "Si 3p": 13, "the rest": 12}, "states_at_the_fermi_level_per_eV_per_atom_of_its_element": {"Y 4d": 0.71, "Rh 4d": 0.34, "Si 3p": 0.15}}, "ground_state": {"method": "r²SCAN", "program": "our DFT code", "energy_above_hull_meV_per_atom": 62, "magnetic_order": "none"}, "notes_on_the_results": {"notes": ["Within 1.5 eV of the Fermi level the density of states, per eV and atom and averaged over about 0.1 eV, is highest (1.02) at the lower end of that range. Within 1.5 eV of the Fermi level it is lowest (0.15) at +1.35 eV.", "The remaining notes are on the crystal's structure and ground state.", "The crystal lies 62 meV per atom above another structure of this formula, one from the Materials Project in space group C2/m."]}, "run_times": {"this_property": ["Our DFT code, r²SCAN single point with density of states (10 atoms, 288 k-points, 1,500-point k-mesh for the density of states): 8 s on 16 vCPUs (AMD EPYC)."]}}